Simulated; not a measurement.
{"formula": "Ba2AuHfSe5", "space_group": "Cmc2_1", "property": "orbital make-up of the electronic states", "method": {"name": "r²SCAN+rVV10, with Löwdin's projections of the states", "program": "our DFT code", "known_error": "In our tests on 61 crystals, our DFT code and VASP agreed within 0.05 eV on a centre and 1 point on a share nine times in ten, but another choice of orbitals often changes a share by 10 to 60% of itself, and typically moves a centre by 0.1 eV, or by 0.3 for an early metal's d and 0.7 for a metal's p."}, "notes": ["Our DFT code projects the states on free atoms' orbitals, made orthogonal by Löwdin's method, and our own script averages over energy, so counts and shares are approximate.", "A shell's centre is the mean energy of the middle 80% of its filled states, over all its element's atoms, and its marks are the means around their 10% and 90% points. Its count includes its share of the bonds, so a formally empty shell has one too.", "Energies are from the Fermi level, and states are counted down to −12 eV, or −17 for Ba 5p, Hf 5d and Se 4p. A shell may have gaps between its marks, so its centre is a mean and needn't be a level. Weight in a distant band can pull a mark far out, and the centre too.", "Densities of states are of both spins, and are converged to about 5%, except beside narrow peaks and in dips. Those at the Fermi level are averaged over about 0.1 eV, so beside a steep edge they take in its tail.", "The rest of the states lies in shells that aren't named, such as most elements' outer s, or in no orbital, as between the atoms. Most metals' empty p shells aren't projected on, so their neighbours' counts and shares take in part of that weight.", "The empty d shell of Ba is projected on for the shares, and not for the counts.", "The d shell of Ba is wide enough to take in part of the neighbours' states, so its weight at the Fermi level can be too high."], "values": {"filled_shells": {"Ba 5p": {"electrons_per_atom": 6.0, "centre_eV": -12.77, "lower_mark_eV": -13.6, "upper_mark_eV": -11.7}, "Au 5d": {"electrons_per_atom": 9.5, "centre_eV": -3.81, "lower_mark_eV": -5.1, "upper_mark_eV": -1.6}, "Hf 5d": {"electrons_per_atom": 2.6, "centre_eV": null, "lower_mark_eV": null, "upper_mark_eV": -1.6}, "Se 4p": {"electrons_per_atom": 4.9, "centre_eV": -2.42, "lower_mark_eV": -4.6, "upper_mark_eV": -0.9}}, "states_at_the_fermi_level_per_eV_per_atom": 0.18, "mean_states_per_eV_per_atom_in_ranges_from_the_fermi_level": {"−1.5 to 0 eV": 0.64, "−0.3 to 0 eV": 0.24, "0 to 0.3 eV": 0.16, "0 to 1.5 eV": 0.11}, "shares_at_the_fermi_level_percent": {"Se 4p": 71, "Au 5d": 17, "Ba 5d": 4, "Hf 5d": 2, "the rest": 5}, "states_at_the_fermi_level_per_eV_per_atom_of_its_element": {"Ba 5d": 0.035, "Au 5d": 0.29, "Hf 5d": 0.031, "Se 4p": 0.24}}, "structure": {"cell": {"a": 4.019, "b": 19.348, "c": 12.936}, "sites": [["Ba", "4a", 0, 0.123, 0], ["Ba", "4a", 0, 0.1235, 0.3904], ["Au", "4a", 0, 0.4598, 0.1147], ["Hf", "4a", 0, 0.2155, 0.6954], ["Se", "4a", 0, 0.0726, 0.7209], ["Se", "4a", 0, 0.291, 0.0547], ["Se", "4a", 0, 0.2924, 0.334], ["Se", "4a", 0, 0.3494, 0.6962], ["Se", "4a", 0, 0.498, 0.4363]], "relaxed_in": "r²SCAN+rVV10", "starting_structure": "a calculated one from the Alexandria database"}, "ground_state": {"method": "r²SCAN+rVV10", "program": "our DFT code", "energy_above_hull_meV_per_atom": 77, "magnetic_order": "none"}, "notes_on_the_results": {"notes": ["Part of Hf 5d lies far down, among the s bands, which pull its lower mark down to −10.8 eV, and can pull its centre too, which comes out at −3.59 eV, so neither is given as a value.", "Within 1.5 eV of the Fermi level the density of states, per eV and atom and averaged over about 0.1 eV, is highest (1.42) at −1.40 eV. It stays above half of that from −2.12 to −0.98 eV, which reaches beyond those 1.5 eV. Within 1.5 eV of the Fermi level it is lowest (0.042) at +0.80 eV.", "These states are calculated without spin–orbit coupling, which would split Au 5d, Ba 5p, Hf 5d and Se 4p."]}, "run_times": {"this_property": ["Our DFT code, r²SCAN+rVV10 single point with density of states, 2 runs (18 atoms, 243 k-points, 1,445-point k-mesh for the density of states): 4.8 to 4.9 min each on 16 vCPUs (AMD EPYC).", "Of these, the runs added for the analysis of the shells (methods run: r²SCAN+rVV10) used 79 vCPU-minutes.", "Of these, the runs added for the analysis of the Fermi level (methods run: r²SCAN+rVV10) used 78 vCPU-minutes.", "A calculation may also rest on runs that weren't added for it."]}}